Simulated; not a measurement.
{"formula": "Ni7Cu", "space_group": "Fm-3m", "property": "orbital make-up of the electronic states", "method": {"name": "r²SCAN, with Löwdin's projections of the states", "program": "our DFT code", "known_error": "In our tests on 61 crystals, our DFT code and VASP agreed within 0.05 eV on a centre and 1 point on a share nine times in ten, but another choice of orbitals often changes a share by 10 to 60% of itself, and typically moves a centre by 0.1 eV, or by 0.3 for an early metal's d and 0.7 for a metal's p."}, "notes": ["Our DFT code projects the states on free atoms' orbitals, made orthogonal by Löwdin's method, and our own script averages over energy, so counts and shares are approximate.", "A shell's centre is the mean energy of the middle 80% of its filled states, over all its element's atoms, and its marks are the means around their 10% and 90% points. Its count includes its share of the bonds, so a formally empty shell has one too.", "Energies are from the Fermi level, and states are counted down to −12 eV. A shell may have gaps between its marks, so its centre is a mean and needn't be a level. Weight in a distant band can pull a mark far out, and the centre too.", "Densities of states are of both spins, and are converged to about 5%, except beside narrow peaks and in dips. Those at the Fermi level are averaged over about 0.1 eV, so beside a steep edge they take in its tail.", "The rest of the states lies in shells that aren't named, such as most elements' outer s, or in no orbital, as between the atoms. Most metals' empty p shells aren't projected on, so their neighbours' counts and shares take in part of that weight.", "The remaining notes are on the crystal's structure and ground state.", "r²SCAN can give a metal moments that are too large, or that the real one lacks, and can choose the wrong order."], "values": {"filled_shells": {"Ni 3d": {"electrons_per_atom": 8.8, "centre_eV": -2.2, "lower_mark_eV": -4.2, "upper_mark_eV": -0.7}, "Cu 3d": {"electrons_per_atom": 9.7, "centre_eV": -3.06, "lower_mark_eV": -4.6, "upper_mark_eV": -1.2}}, "states_at_the_fermi_level_per_eV_per_atom": 1.11, "mean_states_per_eV_per_atom_in_ranges_from_the_fermi_level": {"−1.5 to 0 eV": 1.92, "−0.3 to 0 eV": 1.19, "0 to 0.3 eV": 1.09, "0 to 1.5 eV": 0.61}, "shares_at_the_fermi_level_percent": {"Ni 3d": 87, "Cu 3d": 4, "the rest": 9}, "states_at_the_fermi_level_per_eV_per_atom_of_its_element": {"Ni 3d": 1.11, "Cu 3d": 0.39}}, "structure": {"cell": {"a": 6.974}, "sites": [["Ni", "4a", 0, 0, 0], ["Ni", "24d", 0, 0.25, 0.25], ["Cu", "4b", 0.5, 0.5, 0.5]], "relaxed_in": "r²SCAN", "starting_structure": "a calculated one from the Alexandria database"}, "ground_state": {"method": "r²SCAN", "program": "our DFT code", "energy_above_hull_meV_per_atom": 28, "magnetic_order": "ferromagnetic"}, "notes_on_the_results": {"notes": ["Within 1.5 eV of the Fermi level the density of states, per eV and atom and averaged over about 0.1 eV, is highest (3.48) at −1.00 eV. Within 1.5 eV of the Fermi level it is lowest (0.26) at the upper end of that range."]}, "run_times": {"this_property": ["Our DFT code, r²SCAN single point with density of states (8 atoms, 9×9×9 k-mesh, 16×16×16 k-mesh for the density of states, spin-polarised): 17 s on 16 vCPUs (AMD EPYC)."]}}